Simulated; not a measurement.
{"formula": "K3U2NpO9", "space_group": "P-3m1", "property": "relaxed structure and formation energy", "method": {"name": "r²SCAN", "program": "dft", "known_error": "On compounds of Pa to Cm in our tests, with or without rVV10, it missed over 50 measured formation enthalpies by 0.07 to 0.08 eV per atom and 147 volumes by 2.2% on average."}, "notes": ["A learned potential took the relaxation's first steps, and DFT finished it. No distortion of lower symmetry was looked for, except any that an order of spins or orbitals brings, so the crystal may be unstable against one.", "The values with spin–orbit coupling rest on a further run, with no atom moved and the spins started along c. All the others leave it out. With Pa to Cm we haven't tested the coupling's effect on the formation energy against measurement, and it can differ much between functionals and between programs.", "The hull is built from a list of measured and predicted phases of these elements, in the same method. Most of those were relaxed by a learned potential and then loosely by DFT, which in a few left the potential's cell as it was.", "In our tests the cohesive energies of Th to Cm missed by up to 1 eV per atom.", "A label such as K1 counts that element's sites, in the structure's order.", "The formation energy is relative to bcc K, α-U, α-Np and O₂ molecules.", "Our list of phases has no other structure of this formula, so none was compared.", "A partly filled 5f shell has several states in r²SCAN, and a calculation can end in one that is up to 0.1 eV per atom above the lowest, with another gap and another ranking of the magnetic orders.", "The moments on uranium and neptunium are the spins alone, without the orbital moment, which opposes the spin and is usually as large or larger. The real moments on uranium and neptunium, and their order, may be quite different, or they may vanish.", "Uranium and neptunium have no stable isotopes, so this crystal is radioactive.", "With spin–orbit coupling a gap in r²SCAN is usually too narrow, so it needn't be nearer the real one than the gap without.", "r²SCAN can choose the wrong magnetic order, or give one to a crystal that really has none."], "structure": {"cell": {"a": 6.074, "c": 7.452}, "sites": [["K", "1a", 0, 0, 0], ["K", "2d", "1/3", "2/3", 0.3335], ["U", "2d", "1/3", "2/3", 0.8329], ["Np", "1b", 0, 0, 0.5], ["O", "3e", 0.5, 0, 0], ["O", "6i", 0.1661, 0.8339, 0.6666]], "relaxed_in": "r²SCAN", "before_relaxation": {"source": "a calculated one from the Alexandria database", "space_group": "P-3m1", "cell": {"a": 6.111, "c": 7.485}, "sites": [["K", "1a", 0, 0, 0], ["K", "2d", "1/3", "2/3", 0.3343], ["U", "2d", "1/3", "2/3", 0.8323], ["Np", "1b", 0, 0, 0.5], ["O", "3e", 0.5, 0, 0], ["O", "6i", 0.1681, 0.8319, 0.6681]]}}, "values": {"formation_energy_eV_per_atom": -3.126, "energy_above_hull_meV_per_atom": 13, "cohesive_energy_eV_per_atom": 6.02, "band_gap_eV": 0.88, "gap_is_direct": true, "least_direct_gap_eV": 0.88, "density_g_per_cm3": 6.79, "volume_Å3_per_atom": 15.88, "magnetic_order": "antiferromagnetic", "kind_of_order_is_decided_in_this_method": true, "net_moment_μB_per_formula_unit": 0.0, "formation_energy_with_spin_orbit_eV_per_atom": -3.155, "band_gap_with_spin_orbit_eV": 0.64, "dimensions_of_bonding": 3, "is_polar": false, "nearest_neighbours_Å": {"Np–O": 2.14, "U–O": 2.15, "K–O": 3.04}, "neighbours": {"K1": "12 O at 3.04 Å [KO₁₂ cuboctahedron]", "K2": "12 O at 3.04 Å [KO₁₂ cuboctahedron]", "U": "6 O at 2.15 Å [UO₆ octahedron]", "Np": "6 O at 2.14 Å [NpO₆ octahedron]", "O1": "2 U at 2.15 Å (180° apart) and 4 K at 3.04 Å", "O2": "1 Np at 2.14 Å, 1 U at 2.15 Å and 4 K at 3.04 Å"}, "shortest_distances_of_other_pairs_Å": {"K–U": 3.72, "K–Np": 3.72}, "lowest_mixture_of_other_formulas": [{"formula": "KUO3", "space_group": "Pm-3m", "share_of_atoms": 0.667, "formation_energy_eV_per_atom": -3.201, "structure_is_from": "the Materials Project"}, {"formula": "K2NpO4", "space_group": "I4/mmm", "share_of_atoms": 0.233, "formation_energy_eV_per_atom": -2.722, "structure_is_from": "the Materials Project"}, {"formula": "NpO2", "space_group": "Fm-3m", "share_of_atoms": 0.1, "formation_energy_eV_per_atom": -3.689, "structure_is_from": "the Materials Project"}], "energy_above_that_mixture_meV_per_atom": 13}, "notes_on_the_results": {"notes": ["Through its 6 O, U shares corners with 3 U (U–O–U 180°) and 3 Np. Through its 6 O, Np shares corners with 6 U. That count leaves out K.", "In its magnetic order, a distortion strains the crystal by up to 0.3% and shifts atoms by up to 0.09 Å, which is averaged out in the structure that is given. Before that averaging, Np has 6 O (4 at 2.10 and 2 at 2.22 Å); U has 6 O (1 at 2.09, 3 at 2.15 and 2 at 2.18 Å).", "Its gap is called direct or indirect in the zone of the magnetic cell, which is twice as large as the crystal's primitive cell and folds its bands. r²SCAN puts the filled 5f levels of uranium and neptunium too high and the empty ones too low, so the real gap may be much wider than r²SCAN's, as it was by 1.5 to 2 eV in our tests of three dioxides.", "Spin–orbit coupling changes the gap by at most a third, and on average narrows the direct gaps by under a third of the least one, so the bands are taken not to be inverted by it."]}, "run_times": {"relaxation_and_ground_state": ["The learned potential PET-OMat, first guess at the structure, which DFT may not use (15 atoms): 7 s on 4 vCPUs (AMD EPYC).", "r²SCAN single point, 11 runs (15 atoms): from 31 s (100 k-points, light settings) to 3.0 min (4×4×4 k-mesh, spin-polarised, light settings) on 4 vCPUs (Intel Xeon), summing to 20 min.", "r²SCAN single point, 26 runs (spin-polarised): from 26 s (15 atoms, 448 k-points) to 14 min (30 atoms, 72 k-points, light settings) on 16 vCPUs, summing to 70 min.", "r²SCAN single point (30 atoms, 256 k-points, spin-polarised): 37 min on 32 vCPUs (Intel Xeon).", "r²SCAN relaxation, 8 runs (spin-polarised): from 2.2 min (15 atoms, 8×8×8 k-mesh, 5 steps) to 22 min (15 atoms, 8×8×8 k-mesh, 18 steps) on 16 vCPUs, summing to 73 min.", "r²SCAN relaxation (30 atoms, 48 k-points, spin-polarised, 11 steps): 21 min on 32 vCPUs (Intel Xeon).", "r²SCAN relaxation, with its SCF unconverged (30 atoms, 48 k-points, spin-polarised): 5.3 min on 16 vCPUs (Intel Xeon).", "r²SCAN single point with band energies, 2 runs (30 atoms, 256 k-points, spin-polarised): 28 min (bands at 96 k-points) and 31 min (bands at 30 k-points) on 32 vCPUs (Intel Xeon).", "r²SCAN single point with band energies (30 atoms, 24 k-points, bands at 13 k-points, spin-polarised): 5.5 min on 16 vCPUs (Intel Xeon).", "r²SCAN+SOC single point with band energies, 2 runs (30 atoms, 24 k-points): 7.0 min (bands at 13 k-points) and 61 min (with a search for the band edges over many further k-points) on 16 vCPUs.", "Together these used 123 vCPU-hours."]}}